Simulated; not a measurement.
{"formula": "NiSn4", "space_group": "Fddd", "property": "Mössbauer parameters", "of": {"nucleus": "119Sn"}, "method": {"name": "r²SCAN", "program": "dft", "known_error": "In our tests its isomer shifts missed 27 measured ones by 0.12 mm/s on average, and its splittings were typically a quarter off, and too large for tin(II)."}, "notes": ["The parameters are for atoms at rest. Velocities are for the γ ray of 23.87 keV. The splitting has the sign of eQVzz, for the excited level's tabulated quadrupole moment Q of −132 mb (Stone, IAEA, INDC(NDS)-0833, 2021).", "The isomer shift is against CaSnO₃ or SnO₂, from the density at the nucleus by a straight line that is fitted to the measured shifts of 27 sites. How well it ranks similar crystals hasn't been tested.", "Spin–orbit coupling is left out, which can move the gradients at and beside Sn. In our tests it moved some heavy elements' by next to nothing, and Bi's in Bi₂Se₃ by over half.", "The remaining notes are on the crystal's structure and ground state.", "r²SCAN puts grey tin, the reference for Sn, about 0.1 eV per atom too far below white tin, the metal (against the real difference in Mehl et al., arXiv:2010.07168). So a metal's formation energy can be about 0.1 eV too high for each Sn atom, as our fit to measured intermetallics also finds, with a wide scatter. That changes its energy above the hull only where elemental Sn is a competing phase."], "caution": "The crystal's structure or ground state is in some doubt; see the notes after the results.", "structure": {"origin_choice": 2, "cell": {"a": 6.722, "b": 11.115, "c": 12.652}, "sites": [["Ni", "8a", 0.125, 0.125, 0.125], ["Sn", "32h", 0.0885, 0.3449, 0.0116]], "relaxed_in": "r²SCAN", "starting_structure": "a calculated one from the Open Quantum Materials Database"}, "values": {"sites": {"Sn": {"isomer_shift_mm_per_s": 2.29, "quadrupole_splitting_mm_per_s": 0.95, "Vzz_1e21_V_per_m2": -11.0, "asymmetry": 0.55, "Vzz_axis": "at 16° to its shortest bond (to Ni)"}}}, "ground_state": {"method": "r²SCAN", "program": "dft", "energy_above_hull_meV_per_atom": 105, "magnetic_order": "none"}, "notes_on_the_results": {"notes": ["By Löwdin's projections, Sn's valence shell holds 1.51 s and 2.56 p electrons, of which the p orbital along the axis of Vzz holds 0.92 electrons, and the two across it 0.82 each on average. These counts move charge from anions to cations, so they compare only between sites with like neighbours, and to about 0.03 electron. In our tests an imbalance of under 0.2 electron followed the gradient poorly. In a few test crystals an s electron was worth about +3.6 mm/s of shift, and a p electron −0.4.", "The remaining notes are on the crystal's structure and ground state.", "The crystal's relaxation moved far from the starting structure.", "The crystal's relaxation began in space group Fdd2 with 10 atoms in the primitive cell, and ended within 0.03 Å of the higher symmetry of space group Fddd.", "Another structure of this formula, one built by analogy in space group Ccce, lies 22 meV per atom below the crystal."]}, "run_times": {"this_property": ["r²SCAN single point with electric field gradients, 2 runs (10 atoms): 44 s (864 k-points) and 70 s (1,920 k-points) on 16 vCPUs (Intel Xeon).", "r²SCAN single point (10 atoms, 384 k-points): 35 s on 4 vCPUs (AMD EPYC).", "Together these used 33 vCPU-minutes."]}}